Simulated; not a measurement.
{"formula": "KUNb6Cl18", "space_group": "R3", "property": "orbital make-up of the electronic states", "method": {"name": "r²SCAN+U (U = 1 eV on uranium), with Löwdin's projections of the states", "program": "dft", "known_error": "We haven't tested it with a U on an f shell, and without a U another choice of orbitals often changes a share by 10 to 60% of itself, and typically moves a centre by 0.1 eV, or by 0.3 for an early metal's d and 0.7 for a metal's p."}, "notes": ["The DFT code projects the states on free atoms' orbitals, made orthogonal by Löwdin's method, and our own script averages over energy, so counts and shares are approximate.", "A shell's centre is the mean energy of the middle 80% of its filled states, over all its element's atoms, and its marks are the means around their 10% and 90% points. Its count includes its share of the bonds, so a formally empty shell has one too.", "Energies are from the valence-band top, and states are counted down to −12 eV, or −17 for K 3p, U 6d, Nb 4d and Cl 3p. A shell may have gaps between its marks, so its centre is a mean and needn't be a level. Weight in a distant band can pull a mark far out, and the centre too.", "The U lowers the filled states of the shell that it acts on and raises the empty ones, so these figures depend on its size.", "In reality the 5f states of U are much changed by spin–orbit coupling and by correlation, which are left out, so their figures are only a rough guide.", "The shares of the highest filled and the lowest empty state are means over any states that are degenerate with them. Those within 0.3 eV can differ, since a flatter band nearby can outweigh that state.", "The rest of the states lies in shells that aren't named, such as most elements' outer s, or in no orbital, as between the atoms. Most metals' empty p shells aren't projected on, so their neighbours' counts and shares take in part of that weight.", "The d shell of U is wide enough to take in part of the neighbours' states, so its weight in the filled states can be too high.", "The remaining notes are on the crystal's structure and ground state.", "The ground state's moments on uranium are the spins alone, without the orbital moments that spin–orbit coupling brings. The real moments on uranium, and their order, may be quite different, or they may vanish.", "In our tests on UO₂, CeO₂ and CeF₃, the gap in r²SCAN+U was about 1 to 3 eV too narrow (against the measured gaps in Chen and Kaltsoyannis, J. Phys. Chem. C 126, 11426, 2022; Lukens et al., Chemical Science, 2023; and Itoh et al., Journal of Luminescence, 2009).", "With spin–orbit coupling a gap in r²SCAN+U is usually too narrow, so it needn't be nearer the real one than the gap without.", "r²SCAN+U can choose the wrong magnetic order, or give one to a crystal that really has none."], "caution": "The crystal's structure or ground state is in some doubt; see the notes after the results.", "structure": {"cell": {"a": 9.435, "c": 25.912}, "sites": [["K", "3a", 0, 0, 0.0012], ["U", "3a", 0, 0, 0.2789], ["Nb", "9b", 0.0367, 0.1938, 0.8257], ["Nb", "9b", 0.1771, 0.7042, 0.4008], ["Cl", "9b", 0.0284, 0.2532, 0.2185], ["Cl", "9b", 0.0438, 0.2289, 0.6713], ["Cl", "9b", 0.0627, 0.2532, 0.4469], ["Cl", "9b", 0.1093, 0.7014, 0.0079], ["Cl", "9b", 0.1432, 0.7285, 0.7794], ["Cl", "9b", 0.1489, 0.7103, 0.5554]], "relaxed_in": "r²SCAN+U (U = 1 eV on uranium)", "starting_structure": "a guess, made by putting other elements into another crystal's structure, and relaxing or resizing it with learned potentials"}, "values": {"filled_shells": {"K 3p": {"electrons_per_atom": 6.0, "centre_eV": -14.7, "lower_mark_eV": -14.7, "upper_mark_eV": -14.7}, "U 6d": {"electrons_per_atom": 1.6, "centre_eV": null, "lower_mark_eV": null, "upper_mark_eV": -3.3}, "U 5f": {"electrons_per_atom": 3.2, "centre_eV": -0.07, "lower_mark_eV": -2.0, "upper_mark_eV": 0.0}, "Nb 4d": {"electrons_per_atom": 3.7, "centre_eV": -3.34, "lower_mark_eV": -6.3, "upper_mark_eV": -1.1}, "Cl 3p": {"electrons_per_atom": 5.3, "centre_eV": -4.62, "lower_mark_eV": -6.2, "upper_mark_eV": -3.2}}, "shares_within_0.3_eV_of_the_valence_band_top_percent": {"U 5f": 89, "Cl 3p": 5, "Nb 4d": 5, "the rest": 1}, "shares_within_0.3_eV_of_the_conduction_band_bottom_percent": {"Nb 4d": 81, "Cl 3p": 15, "the rest": 3}, "shares_of_the_highest_filled_state_percent": {"U 5f": 95, "Cl 3p": 4, "the rest": 1}, "shares_of_the_lowest_empty_state_percent": {"Nb 4d": 79, "Cl 3p": 15, "the rest": 6}, "other_spins_edge_below_the_valence_band_top_eV": 0.27, "other_spins_edge_above_the_conduction_band_bottom_eV": 0.0, "top_and_bottom_have_opposite_spins": false}, "ground_state": {"method": "r²SCAN+U", "program": "dft", "energy_above_hull_meV_per_atom": 0, "magnetic_order": "ferromagnetic", "kind_of_order_is_decided_in_this_method": false}, "notes_on_the_results": {"notes": ["Part of U 6d lies far down, among the s bands, which pull its lower mark down to −16.2 eV, and can pull its centre too, which comes out at −6.47 eV, so neither is given as a value.", "The highest energy at which K 3p holds most of the states is −14.66 eV, and the next band begins 7.85 eV above that.", "The remaining notes are on the crystal's structure and ground state.", "The magnetic order is undecided, since the lowest states are too close to rank with confidence. The spins lie 9.4 Å or more apart and hardly couple, so they would be paramagnetic at all but the lowest temperatures.", "The electrons with a U may settle in several states, and this is the lowest that a search found in this cell."]}, "run_times": {"this_property": ["r²SCAN+U single point with density of states (26 atoms, 4×4×4 k-mesh, 7×7×7 k-mesh for the density of states, spin-polarised): 7.7 min on 16 vCPUs (Intel Xeon)."]}}